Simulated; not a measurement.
{"formula": "SrNi2Ga2", "space_group": "P4/nmm", "property": "plasma frequency and Fermi velocity", "method": {"name": "r²SCAN", "program": "The DFT code and BoltzTraP2 26.3.1", "known_error": "In our tests on 28 metals, its plasma frequencies missed the measured ones by 13% in the median and were mostly too high, most of all in the magnets Fe and FeSn, at 1.7 and 2.6 times the measured."}, "notes": ["BoltzTraP2 interpolated the bands from 288 irreducible k-points. The sums over the Fermi surface are at 300 K, without spin–orbit coupling. The plasma frequency is Drude's, unscreened. All electrons are taken to have one mean free path λ, which isn't calculated. Correlations that make electrons heavier are left out."], "caution": "The crystal's structure or ground state is in some doubt; see the notes after the results.", "values": {"plasma_frequency_eV": 4.57, "rms_fermi_velocity_1e5_m_per_s": 4.81, "resistivity_times_mean_free_path_1e-16_ohm_m2": 11.9, "lowest_plasma_frequency_eV": 3.21, "highest_plasma_frequency_eV": 5.11, "resistivity_times_mean_free_path_along_best_axis_1e-16_ohm_m2": 9.28, "resistivity_times_mean_free_path_along_worst_axis_1e-16_ohm_m2": 28.2}, "structure": {"origin_choice": 2, "cell": {"a": 4.253, "c": 9.731}, "sites": [["Sr", "2c", 0.25, 0.25, 0.2434], ["Ni", "2a", 0.75, 0.25, 0], ["Ni", "2c", 0.25, 0.25, 0.6265], ["Ga", "2b", 0.75, 0.25, 0.5], ["Ga", "2c", 0.25, 0.25, 0.8838]], "relaxed_in": "r²SCAN", "starting_structure": "a calculated one from the Open Quantum Materials Database"}, "ground_state": {"method": "r²SCAN", "program": "dft", "energy_above_hull_meV_per_atom": 62, "magnetic_order": "none"}, "notes_on_the_results": {"notes": ["The plasma frequency is 5.11 eV in the ab plane and 3.21 along c, with a root mean square of 4.57. On their own k-mesh, these sums have 0.61 states per eV and atom at the Fermi level.", "The resistivity times λ is 9.28 × 10⁻¹⁶ Ω m² in the ab plane and 28.2 along c, with a harmonic mean of 11.9.", "The remaining notes are on the crystal's structure and ground state.", "Another structure of this formula, one from Alexandria in space group Fddd, lies 31 meV per atom below the crystal."]}, "run_times": {"this_property": ["r²SCAN single point with band energies (10 atoms, 256 k-points, bands at 56 k-points): 12 s on 4 vCPUs (AMD EPYC).", "r²SCAN single point with band energies, 4 runs (10 atoms, 256 k-points): from 11 s (bands at 288 k-points) to 40 s (bands at 320 k-points) on 16 vCPUs, summing to 79 s.", "BoltzTraP2, band interpolation and Boltzmann transport, 3 runs (10 atoms, 10 bands): from 7 s (56 irreducible k-points) to 8 s (288 irreducible k-points) on 4 vCPUs (AMD EPYC), summing to 22 s.", "Together these used 23 vCPU-minutes."]}}